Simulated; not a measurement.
{"reaction": "SiF3I → SiF3 + I", "what": "Loss of I from trifluoroiodosilane as a radical, in the gas", "about": "Each species is calculated as one uncharged molecule in vacuum, in its lowest form found, whatever its form in a real solid, liquid or vapour. Molecules are chosen to fill series, and some have never been made.", "series": ["Loss of X from SiF3X as a radical, in the gas", "Loss of I from SiIZ3 as a radical, in the gas"], "method": {"program": "The DFT code, in Gaussian basis sets, with all electrons and scalar relativity (X2C).", "structures": "Shapes, conformers and spins were searched with the learned potential OrbMol-v2. The lowest few of each spin were then relaxed in PBE0-D3(BJ), which also gave the harmonic vibrations. That used x2c-TZVPPall on C and H, and the energies' basis on other atoms.", "energies": "Single points on those structures, each with a search for lower electronic states, in x2c-TZVPPall (quadruple zeta from K on) with added diffuse functions, and with no counterpoise correction. Open shells are unrestricted, and so is a singlet where that lowers it. Each species has the spin that is lowest in ωB97M-V, which is the main method. ωB97M(2) is a double hybrid.", "CCSD(T)": "On restricted Hartree–Fock orbitals, in x2c-TZVPPall, plus MP2's change on going to x2c-QZVPPall with added diffuse functions. Hf to Hg instead have cc-pwCVTZ-PP and cc-pwCVQZ-PP, with core potentials. The valence is correlated, with any shells just under it, and the rest is frozen. It isn't extrapolated to a complete basis.", "thermal_terms": "An ideal gas at 1 bar, of rigid rotors with PBE0-D3(BJ)'s unscaled harmonic vibrations. The entropy of modes under about 100 cm⁻¹ is damped by Grimme's formula. Only one conformer counts, so entropies and free energies of floppy molecules are rough. All the methods share these terms, and the spin–orbit shift.", "charges_and_bond_orders": "Intrinsic charges and spin populations come from the DFT code's own form of intrinsic atomic orbitals, and bond orders are Wiberg–Mayer indices in similar orbitals.", "spin_orbit_coupling": "Its shift is that of self-consistent two-component PBE0, in a triple-zeta basis with spin–orbit core potentials on heavy atoms. A light degenerate radical has its first-order lowering instead, and a free F, Cl or Br atom has its hydride's shift plus that lowering (an atom's from the DFT code's built-in PBE atom)."}, "check_against_measurements": "On 36 measured main-group bond enthalpies (nearly all to H, halogens or alkyls, and none of them to Ga or In), ωB97M-V is off by a mean of 10 kJ/mol (3.1%), and passes the marks that were set beforehand. Its changes between like molecules are 18% off, and 40 of the 40 clear ones have the right sign. The other methods' mean errors are PBE0-D3(BJ) 4.7% on 39, r²SCAN-D4 5.4% on 39, ωB97M(2) 3.3%, CCSD(T) 3.3% on 38. Cases that the two ωB97M functionals were probably fitted to don't count for those.", "check_of_the_search": "Of 139 random reactions that were searched again, with 2.5 times the effort and other random starts, 0 of 263 species and 2 of 32 saddles came out over 4 kJ/mol lower. The largest fall in a barrier was 41 kJ/mol (13%). The reaction enthalpies moved by a mean of 0.1 kJ/mol (0.04%). That leaves out 1 whose repeat hadn't ended.", "products_less_reactants": {"enthalpy_at_298_K_kJ_per_mol": {"ωB97M-V": 325.2, "PBE0-D3(BJ)": 320.7, "r²SCAN-D4": 316.5, "ωB97M(2)": 329.5, "CCSD(T)": 328.5}, "agreement": "The 5 values agree on its sign. They span 13 kJ/mol, or 4% of ωB97M-V's.", "its_parts_kJ_per_mol": {"ωB97M-V electronic energy": 359.9, "spin–orbit shift": -32.0, "PBE0-D3(BJ) zero-point energy": -5.0, "heating to 298 K": 2.2}, "PBE0-D3(BJ)_entropy_at_298_K_J_per_mol_K": 135, "ωB97M-V_Gibbs_energy_at_1_bar_kJ_per_mol": {"298 K": 285, "500 K": 258, "700 K": 231}, "D3(BJ)_dispersion's_part_of_PBE0's_value_kJ_per_mol": 6.1}, "the_broken_bond_in_PBE0-D3(BJ)": {"ligand": "I", "distances_Å": {"Si–I": 2.384}, "bond_order": 1.05, "relaxed_force_constant_N_per_m": 224, "ligand's_intrinsic_charge_e": -0.13, "ligand's_Bader_charge_e": -0.58, "electronic_energy_to_part_the_unrelaxed_fragments_kJ_per_mol": 355, "their_relaxation_afterwards_kJ_per_mol": {"the rest": -1, "the ligand": 0}}, "ceilings_on_the_rate": {"method": "A rough ceiling, as no path was searched: the equilibrium constant, times the rate at which the two products would rejoin if every collision of hard spheres 5 Å across did so, and at most kT/h. A barrier to rejoining, a change of spin or the need to line up makes the real rate lower, perhaps by powers of ten. It's the forward rate alone, in the high-pressure limit, so a small molecule at a reactor's pressure can be far slower, and a surface far faster. The rates aren't checked against measurements, and an error of 10 kJ/mol changes one 8-fold at 300 °C. The methods share their entropies, whose error can be tenfold too, and isn't in the spread.", "200 °C": {"log10_of_the_rate_per_s": {"ωB97M-V": -19.1, "PBE0-D3(BJ)": -18.6, "r²SCAN-D4": -18.1, "ωB97M(2)": -19.6, "CCSD(T)": -19.5}, "spread_across_methods_in_powers_of_ten": 1.4, "in_ωB97M-V": {"set_by": "the products' parting", "ΔH_kJ_per_mol": 325, "log10_of_the_prefactor_of_exp(−ΔH/RT)_per_s": 16.8}}, "300 °C": {"log10_of_the_rate_per_s": {"ωB97M-V": -12.9, "PBE0-D3(BJ)": -12.5, "r²SCAN-D4": -12.1, "ωB97M(2)": -13.3, "CCSD(T)": -13.2}, "spread_across_methods_in_powers_of_ten": 1.2, "in_ωB97M-V": {"set_by": "the products' parting", "ΔH_kJ_per_mol": 325, "log10_of_the_prefactor_of_exp(−ΔH/RT)_per_s": 16.7}}, "400 °C": {"log10_of_the_rate_per_s": {"ωB97M-V": -8.5, "PBE0-D3(BJ)": -8.2, "r²SCAN-D4": -7.8, "ωB97M(2)": -8.8, "CCSD(T)": -8.8}, "spread_across_methods_in_powers_of_ten": 1.0, "in_ωB97M-V": {"set_by": "the products' parting", "ΔH_kJ_per_mol": 324, "log10_of_the_prefactor_of_exp(−ΔH/RT)_per_s": 16.7}}}, "species": [{"species": "SiF3I", "name": "trifluoroiodosilane", "formula": "F3ISi", "spin": "singlet", "starts_relaxed": {"by the learned potential": 16, "by DFT, until clearly higher": 3}, "in_PBE0-D3(BJ)": {"bonds_to_the_centre": [{"ligand": "F", "count": 3, "distances_Å": {"Si–F": 1.57}, "bond_order": 0.68, "relaxed_force_constant_N_per_m": 593, "ligand's_intrinsic_charge_e": -0.54}, {"ligand": "I", "count": 1, "distances_Å": {"Si–I": 2.384}, "bond_order": 1.05, "relaxed_force_constant_N_per_m": 224, "ligand's_intrinsic_charge_e": -0.13}], "angles_degrees": {"F–Si–F": [108], "F–Si–I": [111]}, "centre's_charge_e": {"intrinsic": 1.75, "Bader": 3.12}, "dipole_moment_D": 1.23, "highest_filled_level_eV": -8.63, "orbital_gap_eV": 7.66, "zero_point_energy_kJ_per_mol": 27.1, "entropy_at_298_K_J_per_mol_K": 329, "strongest_harmonic_infrared_bands_[cm⁻¹,km/mol]": [[242, 6], [319, 28], [472, 159], [851, 245], [990, 308]], "atoms_Å": "Si 0.000 0.000 0.000; F -0.254 -1.121 -1.070; F -1.386 0.634 0.377; F 0.588 -0.681 1.286; I 1.491 1.658 -0.842"}}, {"species": "SiF3", "name": "silicon trifluoride", "formula": "F3Si", "spin": "doublet", "⟨S²⟩_in_ωB97M-V": 0.751, "starts_relaxed": {"by the learned potential": 16, "by DFT, until clearly higher": 3}, "in_PBE0-D3(BJ)": {"bonds_to_the_centre": [{"ligand": "F", "count": 3, "distances_Å": {"Si–F": 1.581}, "bond_order": 0.73, "relaxed_force_constant_N_per_m": 555, "ligand's_intrinsic_charge_e": -0.54}], "angles_degrees": {"F–Si–F": [108]}, "centre's_charge_e": {"intrinsic": 1.63, "Bader": 2.55}, "centre's_intrinsic_spin_population": 0.83, "dipole_moment_D": 1.11, "highest_filled_level_eV": -7.92, "orbital_gap_eV": 4.48, "zero_point_energy_kJ_per_mol": 22.1, "entropy_at_298_K_J_per_mol_K": 283, "strongest_harmonic_infrared_bands_[cm⁻¹,km/mol]": [[282, 20], [399, 58], [826, 75], [954, 371]], "atoms_Å": "Si 0.000 0.000 0.000; F -1.015 0.765 0.940; F -0.079 0.652 -1.438; F 1.459 0.234 0.562"}}, {"species": "I", "name": "iodine atom", "formula": "I", "smiles": "[I]", "spin": "doublet", "⟨S²⟩_in_ωB97M-V": 0.753}], "run_times": ["search over shapes, conformers and spins, with the learned potential OrbMol-v2, 2 runs (4 to 5 atoms): 14 to 37 s each on 4 vCPUs (AMD EPYC).", "PBE0-D3(BJ) relaxations and vibrations, in the DFT code, 3 runs (1 to 5 atoms): 6 to 214 s each on 4 vCPUs (AMD EPYC).", "single points in four functionals, with PBE0's charges and bond orders, in the DFT code, 3 runs (1 to 5 atoms): 7 to 62 s each on 4 vCPUs (AMD EPYC).", "PBE0 single points without and with spin–orbit coupling, in the DFT code, 3 runs (1 to 5 atoms): 4 to 15 s each on 4 vCPUs (AMD EPYC).", "CCSD(T) in a triple-zeta basis, and MP2 in a quadruple-zeta one, in the DFT code (5 atoms): 29 s on 8 vCPUs (AMD EPYC).", "CCSD(T) in a triple-zeta basis, and MP2 in a quadruple-zeta one, in the DFT code, 2 runs (1 to 4 atoms): 5 to 16 s each on 4 vCPUs (AMD EPYC).", "PBE0-D3(BJ) single points of the two unrelaxed fragments, in the DFT code (4 atoms): 5 s on 4 vCPUs (AMD EPYC)."]}